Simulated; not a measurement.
{"formula": "Cu2GaTe3", "space_group": "Cc", "property": "electric field gradients and quadrupole couplings", "method": {"name": "r²SCAN+rVV10", "program": "dft", "known_error": "In our tests on 74 crystals, 83 quadrupole couplings of various elements lay typically 10% from the measured ones, and within 25% four times in five, though small ones can be far off."}, "notes": ["The gradients are for atoms at rest. Vzz is the tensor's principal value of largest size. A coupling is the size of eQVzz/h, for the isotope's tabulated quadrupole moment Q (Stone, IAEA, INDC(NDS)-0833, 2021). A site's number counts its element's sites in the structure's order.", "Spin–orbit coupling is left out, which can move the gradients at and beside Te. In our tests it moved some heavy elements' by next to nothing, and Bi's in Bi₂Se₃ by over half."], "caution": "Some of these results are doubtful; see the notes after them.", "structure": {"cell": {"a": 7.288, "b": 12.584, "c": 7.222, "beta": 109.46}, "sites": [["Cu", "4a", 0, 0.0826, 0], ["Cu", "4a", 0.0073, 0.25, 0.5014], ["Ga", "4a", 0.0123, 0.4131, 0.0113], ["Te", "4a", 0.372, 0.0873, 0.1216], ["Te", "4a", 0.3756, 0.2563, 0.6301], ["Te", "4a", 0.3919, 0.4158, 0.1293]], "relaxed_in": "r²SCAN+rVV10", "starting_structure": "a calculated one from the Alexandria database"}, "values": {"sites": {"Cu1": {"Vzz_1e21_V_per_m2": -0.41, "asymmetry": 0.39, "Vzz_axis": "at 60° to its shortest bond (to Te)", "isotope": "63Cu", "quadrupole_coupling_size_MHz": 2.16, "highest_NQR_line_MHz": 1.11}, "Cu2": {"Vzz_1e21_V_per_m2": 0.44, "asymmetry": 0.83, "Vzz_axis": "at 16° to its shortest bond (to Te)", "isotope": "63Cu", "quadrupole_coupling_size_MHz": 2.32, "highest_NQR_line_MHz": 1.29}, "Ga": {"Vzz_1e21_V_per_m2": -2.14, "asymmetry": 0.91, "isotope": "69Ga", "quadrupole_coupling_size_MHz": 8.84, "highest_NQR_line_MHz": 4.99}, "Te1": {"Vzz_1e21_V_per_m2": -21.6, "asymmetry": 0.7}, "Te2": {"Vzz_1e21_V_per_m2": 20.9, "asymmetry": 0.13}, "Te3": {"Vzz_1e21_V_per_m2": 21.4, "asymmetry": 0.11}}}, "ground_state": {"method": "r²SCAN+rVV10", "program": "dft", "energy_above_hull_meV_per_atom": 0, "magnetic_order": "none"}, "notes_on_the_results": {"notes": ["At Cu1, a coarser mesh of k-points changes the gradient by 22%.", "At Cu2, a coarser mesh of k-points changes the gradient by 22%.", "By Löwdin's projections, Cu1's d orbitals hold 9.76 electrons, and dxy + dx²−y² − (dxz + dyz)/2 − dz² is −0.02, with z along the axis of Vzz; Cu2's d orbitals hold 9.76 electrons, and dxy + dx²−y² − (dxz + dyz)/2 − dz² is +0.01, with z along the axis of Vzz. These counts move charge from anions to cations, so they compare only between sites with like neighbours, and to about 0.03 electron. A positive imbalance makes Vzz more positive, but uneven p orbitals, which aren't counted, often outweigh it.", "At Ga, Te1, Te2 and Te3, a coarser mesh of k-points may change the gradient by up to a quarter, or by 0.04 × 10²¹ V/m² where it is small.", "Where the asymmetry is near 1, Vzz's sign and axis say little."]}, "run_times": {"this_property": ["r²SCAN+rVV10 single point with electric field gradients, 2 runs (12 atoms): 33 s (288 k-points) and 53 s (600 k-points) on 16 vCPUs (AMD EPYC).", "r²SCAN+rVV10 single point (12 atoms, 288 k-points): 46 s on 16 vCPUs (AMD EPYC).", "Together these used 35 vCPU-minutes."]}}